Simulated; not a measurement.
{"formula": "TaAl", "space_group": "P2_1/m", "property": "electric field gradients and quadrupole couplings", "method": {"name": "r²SCAN", "program": "dft", "known_error": "In our tests on 74 crystals, 83 quadrupole couplings of various elements lay typically 10% from the measured ones, and within 25% four times in five, though small ones can be far off."}, "notes": ["The gradients are for atoms at rest. Vzz is the tensor's principal value of largest size. A coupling is the size of eQVzz/h, for the isotope's tabulated quadrupole moment Q (Stone, IAEA, INDC(NDS)-0833, 2021).", "Spin–orbit coupling is left out, which can move the gradients at and beside Ta. In our tests it moved some heavy elements' by next to nothing, and Bi's in Bi₂Se₃ by over half."], "caution": "Some of these results are doubtful; see the notes after them.", "values": {"sites": {"Ta": {"Vzz_1e21_V_per_m2": -19.5, "asymmetry": 0.9, "isotope": "181Ta", "quadrupole_coupling_size_MHz": 1496, "highest_NQR_line_MHz": 293}, "Al": {"Vzz_1e21_V_per_m2": 1.69, "asymmetry": 0.89, "Vzz_axis": "at 86° to its shortest bond (to Ta)", "isotope": "27Al", "quadrupole_coupling_size_MHz": 5.99, "highest_NQR_line_MHz": 1.61}}}, "structure": {"cell": {"a": 2.885, "b": 4.503, "c": 5.146, "beta": 97.8}, "sites": [["Ta", "2e", 0.0923, 0.25, 0.3473], ["Al", "2e", 0.4935, 0.25, 0.8521]], "relaxed_in": "r²SCAN", "starting_structure": "a calculated one from the Alexandria database"}, "ground_state": {"method": "r²SCAN", "program": "dft", "energy_above_hull_meV_per_atom": 53, "magnetic_order": "none"}, "notes_on_the_results": {"notes": ["By Löwdin's projections, Al's p orbital along the axis of Vzz holds 0.72 electrons, and the two across it 0.81 each on average. These counts move charge from anions to cations, so they compare only between sites with like neighbours, and to about 0.03 electron. In our tests an imbalance of under 0.2 electron followed the gradient poorly.", "At Ta, a coarser mesh of k-points may change the gradient by up to a quarter, or by 0.04 × 10²¹ V/m² where it is small.", "Where the asymmetry is near 1, Vzz's sign and axis say little."]}, "run_times": {"this_property": ["r²SCAN single point with electric field gradients, 2 runs (4 atoms): 18 s (6,048 k-points) and 32 s (15,210 k-points) on 16 vCPUs (Intel Xeon).", "r²SCAN single point (4 atoms, 3,240 k-points): 15 s on 16 vCPUs (Intel Xeon).", "Together these used 17 vCPU-minutes."]}}